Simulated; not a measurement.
{"film": "amorphous In–Ga–Zn oxide (In:Ga:Zn = 2:2:1)", "defect": "one added H", "method": "Plane-wave PAW DFT in VASP 6.6.1, with the potentials In_d, Ga_d_GW, Zn, O and H, at 450 eV, in a periodic amorphous cell of about 72 metal atoms, made self-consistent at the one k-point (¼, ¼, ¼). Each run begins with a rough one in PBEsol, which in a charged cell gives a BRMIX warning, as it starts from neutral atoms. Every run is a single point at a structure that r²SCAN relaxed in our DFT code, in a cell that a learned potential had quenched. A defect's structure is a minimum from a search about one site. It needn't be the lowest there, nor its charge the stable one. The cell has one defect for about 100 O, and a uniform background cancels any charge. Its O are matched to the perfect film's by the least movement, which also names any vacant site, and a distance from the defect is from the nearest of that site and its H. The O K edge is the absorption of X-rays by one O's 1s electron, in the dipole approximation, as the mean of three polarisations. The cell is made self-consistent, without spin, with a whole 1s electron or half of one taken from that O and from the cell, in the meta-GGA r²SCAN or LAK. With that density held, the empty levels are found at four special k-points. A line's energy is its level, plus the cost in total energy of the whole hole in the same functional, plus one constant for each method, which puts crystalline ZnO's highest peak at 537.6 eV, the median of seven published spectra, which span 1.1 eV. Lines are Gaussians, 1 eV wide at half height, and there are no vibrations or excitations of a second electron. Everything is for 528 to 548 eV. The edge is where the cross-section first reaches 0.25 Mb, the mean energy is weighted by it, and a peak is a maximum that stands out by 3% of the highest. An initial-state shift is the depth of r²SCAN's 1s level with no hole, less the mean in the perfect cell. For that, the levels of the half of the atoms that lie furthest from the defect are aligned with the perfect cell's. The O is the hydroxyl's, or at a vacancy the one within 4 Å whose level the vacancy changes most, up or down. It's compared with the O at the same site of the perfect film. A film's spectrum would be the mean over all its O. The initial-state shifts aren't corrected for the charged defect's periodic images or background. In, Ga and Zn count as bonded to O within 2.65, 2.35 and 2.5 Å, and to H within 2.45, 2.2 and 2.25, and H to O within 1.3.", "film's_making": "The film is modelled by 8 cubic, periodic and stoichiometric cells of 168 atoms, with no surface and no hydrogen of their own. A learned potential cooled each from a melt, at 10 K/ps from 1,900 to 700 K, at no pressure. r²SCAN relaxed the cells to zero pressure, though a cube keeps a shear stress of about 1 GPa, and aged them: it put a vacancy (neutral, and +2) or a proton at each O, or a hydride beside each metal atom, relaxed, undid that and relaxed again, and kept any form that was over 0.04 eV lower with no O–O or metal–metal bond. A wider search can still find lower ones. A sputtered or ALD film isn't made so, and its structure may differ.", "known_errors": "At three sites in r²SCAN with a whole hole, a 3×3×3 mesh in place of the four k-points changed the cross-section by 1% on average, and moved the edge and peaks by at most 0.1 eV, though a faint peak can come or go. No larger cell was tried, and no second code has repeated a spectrum.", "lab_check": "Six measured peaks of crystalline β-Ga₂O₃, In₂O₃ and Mg(OH)₂ were compared with our nearest ones. On the scale that we had fixed beforehand, from the highest peaks of ZnO and MgO, r²SCAN's with a whole hole were 1.0 eV off on average, or 30% of the peaks' spacing, which misses our bar of 15%. That matched different peaks of MgO, so after seeing the spectra we set the scale here on ZnO alone. On it the miss is 0.5 eV (15%) with a whole hole in either functional, which is no fresh test. Half a hole does as well on the oxides, but gives no separate first peak in the hydroxide. The heights weren't checked, and we found no measured spectrum of a film like these or of a defect.", "series": "O K edges: added H atoms in amorphous In–Ga–Zn oxide (In:Ga:Zn = 2:2:1)", "cell": {"name": "cell 5, site 118", "atoms_with_no_defect": "In28 Ga28 Zn14 O98", "side_Å": 12.82, "film's_density_g/cm³": 5.88}, "charge": "+1", "hydrogen_is": "a hydroxyl", "atoms_within_4_Å_of_the_defect_or_described_below,_by_their_numbers_in_this_cell,_xyz_in_Å": "H 168: 0.00 0.00 0.00; O 76: -0.10 -0.94 -0.22; O 95: -0.89 1.98 -0.87; O 118: 1.42 1.67 0.88; Ga 52: -0.49 0.81 -2.34; O 80: 1.32 0.91 -2.06; In 5: -0.58 -1.96 1.82; O 126: -1.83 1.03 1.76; Ga 29: -1.56 -1.99 -1.26; Zn 66: 2.32 0.09 1.63; O 89: 0.83 -0.71 2.62; In 12: 1.57 -2.31 -0.80; Ga 47: 1.82 2.18 -0.82; O 130: 2.88 -0.90 0.04; O 147: -1.64 -0.67 -2.60; Ga 44: -1.78 2.60 0.63; O 98: -2.12 -2.43 0.46; O 120: 0.94 -3.31 1.12; O 90: -0.27 -3.34 -1.50; Ga 41: 1.22 2.89 2.25; Zn 62: 2.78 -0.01 -2.85", "O": "atom 76", "is": "a hydroxyl's O", "neighbours_(and_how_many_O_each_metal_has)": "Ga at 2.08 Å (5 O), In at 2.23 Å (6 O), In at 2.33 Å (5 O); H at 0.973 Å", "from_the_defect_Å": 0.97, "in_the_perfect_film": "Ga at 1.95 Å (5 O), Ga at 2.01 Å (5 O), In at 2.18 Å (6 O), In at 2.42 Å (5 O)", "moved_from_there_Å": 0.36, "initial-state_shift_in_r²SCAN_eV": 0.9, "of_which_the_change_from_the_perfect_film_eV": 1.09, "absorption_in_the_perfect_film": {"cross-section_in_Mb_at_every_0.5_eV_from_528_eV": {"r²SCAN, whole hole": "0.00 0.00 0.00 0.00 0.00 0.01 0.03 0.09 0.21 0.48 0.85 1.08 1.08 0.88 0.63 0.58 0.57 0.57 0.59 0.57 0.63 0.83 1.08 1.14 1.00 0.89 0.77 0.61 0.46 0.35 0.28 0.25 0.25 0.25 0.23 0.22 0.22 0.24 0.26 0.31 0.35", "r²SCAN, half a hole": "0.00 0.00 0.00 0.00 0.01 0.03 0.06 0.12 0.25 0.49 0.77 1.00 1.10 0.92 0.76 0.70 0.66 0.66 0.62 0.57 0.63 0.84 1.07 1.20 1.33 1.36 1.17 0.91 0.68 0.51 0.40 0.35 0.32 0.29 0.27 0.26 0.26 0.28 0.32 0.37 0.40", "LAK, whole hole": "0.00 0.00 0.00 0.00 0.00 0.01 0.03 0.09 0.22 0.50 0.85 1.03 1.05 0.87 0.62 0.57 0.55 0.55 0.56 0.55 0.63 0.82 1.02 1.07 0.94 0.85 0.75 0.59 0.46 0.36 0.30 0.26 0.25 0.24 0.22 0.22 0.22 0.24 0.26 0.30 0.34"}, "peaks_in_eV_(and_Mb)": {"r²SCAN, whole hole": "533.7 (1.10), 539.3 (1.16)", "r²SCAN, half a hole": "533.9 (1.10), 540.3 (1.38)", "LAK, whole hole": "533.8 (1.06), 539.3 (1.08)"}, "edge_eV": {"r²SCAN, whole hole": 532.1, "r²SCAN, half a hole": 532.01, "LAK, whole hole": 532.07}, "mean_energy_eV": {"r²SCAN, whole hole": 538.42, "r²SCAN, half a hole": 538.77, "LAK, whole hole": 538.42}}, "absorption_with_the_defect": {"cross-section_in_Mb_at_every_0.5_eV_from_528_eV": {"r²SCAN, whole hole": "0.00 0.00 0.00 0.00 0.00 0.00 0.00 0.00 0.00 0.01 0.03 0.11 0.30 0.61 0.89 1.09 1.42 1.54 1.21 0.88 0.75 0.79 0.81 0.74 0.81 0.88 0.82 0.71 0.64 0.55 0.43 0.33 0.28 0.27 0.26 0.25 0.26 0.26 0.27 0.30 0.36", "r²SCAN, half a hole": "0.00 0.00 0.00 0.00 0.00 0.00 0.00 0.00 0.01 0.03 0.06 0.14 0.30 0.53 0.69 0.75 0.75 0.78 0.91 0.99 1.08 1.14 1.03 1.00 1.11 1.13 1.10 1.09 1.02 0.81 0.57 0.45 0.40 0.35 0.32 0.31 0.30 0.28 0.29 0.34 0.38", "LAK, whole hole": "0.00 0.00 0.00 0.00 0.00 0.00 0.00 0.00 0.00 0.01 0.03 0.10 0.27 0.57 0.89 1.20 1.60 1.59 1.12 0.79 0.67 0.69 0.75 0.70 0.73 0.84 0.82 0.72 0.63 0.55 0.44 0.34 0.29 0.28 0.27 0.26 0.26 0.26 0.26 0.28 0.34"}, "peaks_in_eV_(and_Mb)": {"r²SCAN, whole hole": "536.3 (1.56), 538.8 (0.82), 540.5 (0.88)", "r²SCAN, half a hole": "538.4 (1.15), 540.3 (1.13)", "LAK, whole hole": "536.2 (1.68), 539.0 (0.75), 540.7 (0.85)"}, "edge_eV": {"r²SCAN, whole hole": 533.91, "r²SCAN, half a hole": 533.88, "LAK, whole hole": 533.96}, "mean_energy_eV": {"r²SCAN, whole hole": 539.2, "r²SCAN, half a hole": 539.88, "LAK, whole hole": 539.18}}, "change_from_the_perfect_film_eV": {"edge": {"r²SCAN, whole hole": 1.8, "r²SCAN, half a hole": 1.87, "LAK, whole hole": 1.89}, "mean energy": {"r²SCAN, whole hole": 0.78, "r²SCAN, half a hole": 1.11, "LAK, whole hole": 0.76}}, "run_times": ["r²SCAN ground state, with core levels and field gradients, in VASP, 2 runs (168 to 169 atoms): 591 to 773 s each on 16 vCPUs (AMD EPYC, Intel Xeon).", "r²SCAN single point with a core hole, and its absorption at that density, in VASP, 2 runs (168 to 169 atoms): 2,597 to 2,713 s each on 16 vCPUs (AMD EPYC).", "r²SCAN single point with half a core hole, and its absorption at that density, in VASP, 2 runs (168 to 169 atoms): 1,700 to 2,484 s each on 16 vCPUs (AMD EPYC).", "LAK single point with a core hole, and its absorption at that density, in VASP, 2 runs (168 to 169 atoms): 2,226 to 2,951 s each on 16 vCPUs (Intel Xeon).", "LAK ground state, with core levels and field gradients, in VASP, 2 runs (168 to 169 atoms): 670 to 959 s each on 16 vCPUs (AMD EPYC, Intel Xeon)."]}